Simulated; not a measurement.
{"material": "amorphous As₃₆In₇Se₅₇", "family": "selector and phase-change alloys", "design": {"base": "Se", "second": "As", "second_percent": 36, "third": "In", "third_percent": 7, "fourth": null, "fourth_percent": 0}, "nominal_atomic_percent": {"As": 36.0, "In": 7.0, "Se": 57.0}, "method": "One cell of this glass, which learned potentials quenched from the melt and DFT then relaxed. One cell's values scatter about the glass's. The melts were cooled under a load, which was chosen to bring six trial glasses near their measured densities. So fast a quench leaves more disorder than a real glass has, and the composition may really crystallise or unmix. VASP then calculated the cells in r²SCAN+rVV10 at one k-point, without spin. A cell counts as relaxed if no force is over 0.15 eV/Å. A learned potential proposes how the ions follow a strain or a field, and directions in which it slides are pinned. That can leave one cell's modulus a fifth too high. The moduli are Voigt's averages, an upper bound. Neighbours are counted within 0.4 Å of the sum of their covalent radii but not across four-membered rings, and their means are over the atoms. The mean bond length averages each kind of bond's median. The formation energy is from the elements' crystals and molecules, whose runs had their own cutoff and k-meshes, with no correction. The electrons' responses are plain r²SCAN's. The spectrum is of independent electrons on a finer mesh, with the empty bands raised by HSE06's shift. Tauc's line is fitted where α is 100,000 to 400,000 per cm. The index is at 1550 nm, from that spectrum alone. The index leaves out the defects' absorption, below the Tauc gap or under 0.25 eV in r²SCAN. A nearly gapless cell's index can be a fifth from the others'.", "check_against_measurements": {"summary": "Against measurements on chalcogenide films and glasses, this method's mean error, and its root-mean-square error in a change, were: density 3% low and 4% (32 cases, and 1 with no value); Young's modulus 14% low and 20% (32 cases); index 7% high and 11% (18 cases); dielectric constant κ 4% high and 24% (8 cases, and 2 with no value); Tauc gap 22% low and 29% (27 cases). Over amorphous materials of all sorts, they were 1% high and 2% for 50 bond lengths, and 1% high and 13% for 53 coordination numbers. Between like materials the Tauc gap did no better than predicting no change. There were too few cases to judge dielectric constant κ. No formation energy or thermal conductivity was compared.", "properties": {"density": {"bar": "met", "least_change_taken_as_resolved": "10%"}, "Young's modulus": {"bar": "missed, with an error in a change of 20%, against a bar of 13% and 44% for predicting no change", "least_change_taken_as_resolved": "22%"}, "refractive index": {"bar": "missed, with an error in a change of 11%, against a bar of 3.5% and 22% for predicting no change", "least_change_taken_as_resolved": "13%"}, "mean bond length": {"bar": "missed, with an error in a change of 2.7% among films, against a bar of 2% and 22% for predicting no change", "least_change_taken_as_resolved": "4%"}, "mean coordination number": {"bar": "missed, with an error in a change of 13% (15% among films), against a bar of 10% and 69% for predicting no change", "least_change_taken_as_resolved": "17%"}}, "failed": {"Tauc gap, between like materials": "an error in a change of 29%, against a bar of 9% and 24% for predicting no change"}}, "atoms_in_the_cell": {"As": 35, "In": 7, "Se": 56}, "density_g_per_cm3": 4.746, "youngs_modulus_gpa": 21.584, "mean_coordination": 2.612, "mean_bond_length_angstrom": 2.487, "formation_energy_ev_per_atom": -0.124, "bulk_modulus_gpa": 17.678, "shear_modulus_gpa": 8.324, "failures": [], "structure_from_the_learned_potential": {"cubic_cell_side_angstrom": 13.994, "positions_angstrom": {"As": [[7.55, 9.622, 6.158], [10.462, 8.11, 5.657], [9.03, 4.284, 7.1], [3.039, 2.64, 8.788], [12.329, 7.969, 12.244], [3.913, 0.798, 0.51], [8.757, 2.621, 11.182], [0.56, 0.924, 13.953], [8.881, 9.081, 13.792], [11.739, 3.648, 3.697], [11.407, 6.512, 1.069], [1.357, 7.561, 2.443], [6.126, 3.391, 4.556], [8.996, 11.643, 2.34], [12.029, 1.26, 10.798], [1.95, 4.552, 9.954], [7.113, 6.217, 9.03], [5.029, 2.333, 12.804], [1.646, 2.562, 2.971], [1.859, 10.769, 7.845], [3.169, 10.159, 4.062], [2.644, 6.413, 8.427], [1.858, 3.123, 5.443], [13.35, 8.48, 9.09], [9.515, 9.302, 7.674], [13.02, 10.184, 5.269], [10.082, 12.535, 12.212], [6.948, 0.234, 2.315], [1.832, 8.775, 12.965], [8.723, 1.289, 6.202], [8.386, 13.613, 9.529], [10.821, 11.375, 5.142], [0.639, 1.816, 8.598], [1.96, 11.532, 0.871], [13.124, 5.384, 4.918]], "In": [[2.223, 13.52, 5.678], [13.052, 13.122, 2.844], [4.648, 13.086, 9.684], [4.781, 5.018, 1.453], [4.095, 6.906, 4.943], [5.664, 9.333, 9.949], [5.044, 5.961, 11.927]], "Se": [[3.405, 4.062, 13.241], [3.587, 7.596, 10.357], [0.231, 10.506, 13.576], [1.511, 0.099, 3.103], [4.316, 5.402, 7.056], [9.393, 5.403, 9.195], [7.318, 2.597, 7.677], [6.605, 13.117, 8.006], [13.856, 6.803, 10.755], [0.199, 1.541, 6.209], [13.504, 3.285, 2.086], [4.113, 11.775, 5.551], [5.188, 8.908, 3.716], [9.049, 13.776, 1.213], [10.229, 4.723, 2.207], [5.889, 4.367, 10.076], [2.395, 13.313, 13.077], [12.672, 13.545, 0.31], [7.465, 7.693, 10.896], [4.862, 11.247, 11.435], [10.745, 6.236, 12.694], [5.556, 9.153, 7.383], [9.645, 8.006, 1.802], [3.513, 1.288, 10.72], [7.32, 12.406, 3.906], [4.702, 2.571, 2.747], [13.928, 4.111, 8.696], [8.088, 4.181, 12.932], [0.051, 2.056, 11.92], [12.097, 12.832, 10.88], [2.021, 8.568, 5.49], [5.497, 13.042, 0.695], [3.48, 9.721, 0.493], [11.416, 13.659, 4.759], [8.695, 11.441, 10.551], [7.35, 10.382, 1.092], [10.781, 10.625, 13.591], [2.558, 5.593, 3.089], [10.538, 11.48, 7.526], [8.367, 2.482, 4.085], [10.667, 2.522, 7.057], [2.237, 13.032, 8.606], [10.627, 2.015, 12.572], [5.518, 7.14, 0.131], [0.629, 10.349, 9.884], [1.003, 6.807, 0.14], [11.632, 6.225, 6.662], [11.309, 8.978, 10.299], [3.701, 1.682, 5.831], [13.498, 10.545, 2.981], [6.366, 5.555, 3.594], [7.353, 0.652, 11.493], [0.096, 11.929, 6.566], [13.091, 7.245, 3.457], [6.807, 3.044, 0.583], [8.188, 7.354, 5.511]]}}, "structure_relaxed_by_dft": {"cubic_cell_side_angstrom": 14.004, "positions_angstrom": {"As": [[7.507, 9.74, 6.117], [10.403, 8.171, 5.511], [9.004, 4.278, 7.168], [2.651, 2.474, 8.608], [12.233, 7.753, 12.285], [3.857, 0.657, 0.755], [8.746, 2.644, 11.356], [0.602, 1.093, 13.968], [9.043, 9.153, 13.659], [11.856, 3.6, 3.701], [11.445, 6.297, 0.87], [1.369, 7.656, 2.529], [6.384, 3.393, 4.77], [9.082, 11.576, 2.326], [11.916, 1.477, 10.974], [1.964, 4.553, 9.781], [7.163, 6.261, 8.988], [5.058, 2.139, 13.147], [1.697, 2.604, 3.027], [1.866, 10.833, 7.742], [3.172, 10.271, 4.122], [2.684, 6.386, 8.232], [1.647, 3.327, 5.454], [13.503, 8.294, 9.143], [9.474, 9.216, 7.597], [12.95, 10.183, 5.187], [10.104, 12.619, 12.232], [6.96, 0.103, 2.299], [2.138, 8.719, 13.003], [8.92, 1.22, 6.314], [8.425, 13.554, 9.498], [10.766, 11.405, 5.197], [0.213, 1.829, 8.618], [1.628, 11.595, 0.719], [13.128, 5.432, 4.913]], "In": [[2.21, 13.604, 5.77], [13.053, 13.167, 2.867], [4.609, 13.163, 9.611], [4.523, 5.413, 1.414], [4.22, 7.035, 5.039], [5.632, 9.4, 9.926], [5.066, 5.968, 11.851]], "Se": [[3.508, 4.01, 13.396], [3.537, 7.566, 10.197], [0.356, 10.419, 13.118], [1.531, 0.128, 3.188], [4.422, 5.339, 6.986], [9.432, 5.41, 9.239], [7.441, 2.426, 7.793], [6.642, 12.948, 7.994], [0.227, 6.989, 11.088], [0.089, 1.617, 6.176], [13.642, 3.397, 2.07], [4.181, 11.929, 5.543], [5.178, 9.003, 3.656], [9.042, 13.695, 1.161], [10.281, 4.614, 2.217], [5.897, 4.403, 9.962], [2.452, 13.528, 13.089], [12.786, 13.619, 0.306], [7.427, 7.723, 10.888], [4.687, 11.287, 11.376], [10.722, 5.9, 12.539], [5.563, 9.089, 7.364], [9.745, 7.89, 1.576], [3.829, 1.574, 10.446], [7.404, 12.357, 3.913], [4.848, 1.771, 3.775], [13.725, 4.178, 8.908], [7.829, 4.14, 13.077], [0.0, 2.251, 11.98], [12.071, 13.073, 10.819], [2.078, 8.624, 5.573], [5.449, 12.873, 0.8], [3.365, 9.952, 0.703], [11.39, 13.701, 4.792], [8.731, 11.415, 10.642], [7.456, 10.27, 1.075], [10.89, 10.768, 13.636], [2.577, 5.682, 3.249], [10.622, 11.341, 7.604], [8.486, 2.37, 4.153], [10.768, 2.651, 7.051], [2.145, 13.137, 8.568], [10.517, 1.963, 12.854], [5.365, 7.374, 13.991], [0.551, 10.379, 9.699], [1.152, 6.853, 0.233], [11.548, 6.265, 6.557], [11.386, 8.724, 10.251], [3.676, 1.961, 5.927], [13.367, 10.562, 2.876], [6.328, 5.337, 3.352], [7.372, 0.607, 11.44], [0.073, 11.945, 6.435], [13.083, 7.216, 3.352], [6.842, 2.732, 0.691], [8.096, 7.617, 5.087]]}}, "run_times": ["melt and quench on a learned NEP in LAMMPS, and an anneal on PET-MAD-S 1.6, 6 runs (98 to 102 atoms): 1,173 to 1,727 s each on 4 vCPUs (AMD EPYC).", "r²SCAN+rVV10 relaxation in VASP, 6 runs (98 to 102 atoms): 370 to 1,596 s each on 16 vCPUs (AMD EPYC, Intel Xeon).", "r²SCAN response to a field in VASP, 4 runs (98 to 102 atoms): 1,852 to 2,318 s each on 16 vCPUs (AMD EPYC).", "r²SCAN+rVV10 force constants in VASP, 4 runs (98 to 102 atoms): 454 to 1,178 s each on 16 vCPUs (AMD EPYC, Intel Xeon).", "r²SCAN+rVV10 elastic constants in VASP, 6 runs (98 to 102 atoms): 472 to 1,207 s each on 16 vCPUs (AMD EPYC, Intel Xeon).", "HSE06 levels in VASP, 4 runs (98 to 102 atoms): 189 to 300 s each on 16 vCPUs (AMD EPYC, Intel Xeon).", "r²SCAN optical spectrum in VASP, 4 runs (98 to 102 atoms): 477 to 666 s each on 16 vCPUs (AMD EPYC)."]}